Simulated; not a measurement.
{"what": "the Si 2p, Ga 2p and O 1s XPS lines at a defect", "defect": "a vacancy of O", "place": "1.2 Å into the amorphous SiO₂ from interface 1, the Ga face, (0001), of GaN under SiO₂", "stack": "SiO₂ on the polar faces of GaN", "series": ["XPS lines: the O vacancy in a stack of SiO₂ on the polar faces of GaN, by its depth at interface 1, the Ga face, (0001), of GaN under SiO₂"], "model": "The clean cell has 266 atoms and is 11.5 × 11.5 Å in the plane. It repeats 12 Å of GaN and 13 Å of amorphous SiO₂, with no vacuum. In the plane the GaN has r²SCAN's lattice constant (a = 3.184 Å). The film is one small, fully bonded network of about 2.3 g/cm³, which stands in for the glass. Interface 1 has 12 Ga–O bonds to the film. Interface 2 has seven N–Si and four N–Ga bonds to the film, with four Ga atoms in the film beside it. Both faces' bonding was chosen by counting electrons, to fill every bond and to offset the crystal's polarisation. The cell has one threefold Ga atom and three threefold O atoms. The cell is one of 48 networks that were annealed by switching bonds under a model of springs, with six H atoms on chosen sorts of site. The learned potential PET-MAD relaxed the lowest, and r²SCAN chose among eight for a low energy, a clean gap, a small field in the channel and a usual density. The cell was aged until 47 anneals and pushes with PET-MAD proposed nothing that r²SCAN put 0.01 eV lower. r²SCAN then relaxed its atoms and its period. A real interface has many local structures, and this is only one.", "method": "XPS binding energies by ΔSCF in VASP 6.6.1, with plane waves to 420 eV and PAW potentials, in the screened hybrid HSE06, the meta-GGA r²SCAN and the GGA PBEsol, each self-consistent. A binding energy is the total energy with one core electron taken from one atom, less the ground state's, with the atoms held. The valence electrons relax about the hole. The hole is spherical and has no spin, and the other core electrons are frozen, so there are no multiplets, spin–orbit splittings, satellites or widths. The structures were relaxed beforehand in our DFT code's HSE06. The runs have the one k-point (¼, ¼, ¼). The electron leaves the cell, and the hole's periodic images are removed by this study's own solution of Komsa and Pasquarello's model, with the layers' calculated optical permittivities. That leaves a lone hole at its nearest interface, with the thick layer on each side going on for ever, and with any layer of under 8.5 Å between them as it is. No layer has free carriers. The defect has the lowest form that a search found near its site, from starts that were built by rule or proposed by learned potentials. It's named as it was built, and its bonds show what it became. Only a few of the added and near atoms have a hole. Most near ones were picked for a bond to an added atom or for the largest change of their potential in our DFT code, so they aren't typical. Each charge has the spin that a search for lower electronic states found in our DFT code, and keeps it with the hole. Of the charges that stayed at the defect, those given are up to three that HSE06 has lowest as the Fermi level crosses the gap of GaN, with the one at its top, and the neutral one of a bare O vacancy. None under −4 was tried, and those over +4 only for some impurities and added protons. The defect's own images are removed by that model too, with static permittivities, and its cell is lined up with the clean stack at the far atoms. The PAW files are Ga_d, H, N, O and Si_GW. VASP's warning from BRMIX comes once, as a charged cell's run starts from neutral atoms' densities, and is harmless there. Where mixing didn't settle, a run went on by direct minimisation, and any error from FEXCP is that first try's.", "known_errors": "Against measurements, this study's HSE06 values (r²SCAN's at metals) were off on average by 0.32 eV (28.4%) in 55 shifts of atoms at interfaces or defects (with the right sign in 50 of the 51 of 0.3 eV or more), 0.33 eV (12.1%) in 16 shifts between layers (with the right sign in 16 of the 16 of 0.3 eV or more) and 0.42 eV (42% of a typical shift of 1 eV) in 38 lines counted from another element's or from a metal's Fermi level. Our marks are 25% with nine right signs in ten for each of the first two groups, and 0.5 eV for the third. By those, the first misses. Without GeO₂'s values, whose miss led us to change Ge's PAW file, the first group was 0.29 eV (26.6%) off, and the first misses. 49 more measured values have no calculated one. A measured peak's assignment to a bonding is itself often inferred, and some were measured on another shell, as Ga's and Ge's 3d. Of the shifts in the first two groups, Si's 36 were 0.20 eV (10.8%) off; Ga's 6 were 0.39 eV (55%) off, too small; O's 12 were 0.50 eV (32.1%) off. As a test of the frozen core, HSE06's shifts between gas molecules were set against all-electron ΔSCF in PySCF: Si 2p was, on average over 5 shifts, 0.26 eV (12%) too large; Ga 2p was, on average over 2 shifts, 0.08 eV (5%) too large; O 1s was, on average over 15 shifts, 0.02 eV (1%) off. In r²SCAN, a cell of twice the area moved six shifts in three clean stacks by up to 0.04 eV (4% of a shift of 1 eV), and a 4 × 4 mesh of k-points by up to 0.01. A shift between two layers includes this model's interface dipole. Its error can only be judged from the band offsets, which have the functional's own error too. In our DFT code's HSE06 its barrier for holes from GaN into amorphous SiO₂, at its (0001) face, is 1.16 eV (53%) under the median of 4 laboratories' measurements, which span 1.4 eV. In our DFT code's HSE06 its barrier for holes from GaN into amorphous SiO₂, at its (000-1) face, is 1.60 eV (60%) under the median of 2 laboratories' measurements, which span 1.1 eV. Over this study's defects the size checks average 0.02, 0.03 and 0.07 eV at charges 0, ±1 and ±2 (about 9, 3 and 6% of the initial-state changes), though far-reaching forms have none. At ±3 and ±4, where few have one, the correction for the defect's images averages 0.4 eV (25%). No higher charge has one, so those are the least sure. ", "notes": ["With the defect in charge +2, Si204 lies 1.3 Å from its own site in the clean stack."], "conventions": "A shift is positive where the binding energy is higher, and counts from a layer's mean line in the clean stack: Si 2p and O 1s from that of the amorphous SiO₂ and Ga 2p from that of the GaN. A mean line is that of the layer's regular inner atoms, with their mean initial state and the mean screening of up to three of them. A shift's initial-state part is that of the core's Kohn–Sham level in the ground state, and its final-state part is the rest, which comes from how the hole is screened. Each binding energy is calculated as a difference from the same line in a gas, and put on an absolute scale by the measured Si 2p at 107.3 eV in SiH₄ (as given in Ozaki, arXiv:1607.05544, 2016) and O 1s at 539.9 eV in H₂O (as given in Huang, J. Chem. Theory Comput., 20, 7990, 2024). A shift uses no measured value. The valence edge of GaN is its bulk's, at the layer's middle in the clean stack, in each functional's own bands, and a crystal's includes spin–orbit coupling. Its distance from this cell's last filled level is our DFT code's, with r²SCAN's for PBEsol. A measurement from the Fermi level is higher by that level's height over the edge. An IAO charge is an atom's charge in our DFT code's intrinsic atomic orbitals, in HSE06, without the hole. Atoms keep their numbers in the clean stack. A depth counts from the plane that divides two layers, which an interface's own atoms can lie on either side of. Interface 1 is the Ga face, (0001), of GaN under SiO₂. Interface 2 is the N face, (000-1), of GaN under SiO₂. Added atoms follow the last. A change is an atom's binding energy with the defect, less its own in the clean stack. Places in Å count from the defect's centre, with z across the layers. A size check is what a cell of twice the area, relaxed again, would add to a line's initial-state part, going by the potential at that atom in our DFT code's HSE06. The values don't include it.", "mean_lines_of_the_clean_stack": [{"line": "Ga 2p", "layer": "GaN", "inner_atoms": 45, "of_which_a_hole_counts_in_the_mean": 1, "shift_eV": "the zero", "Ga 2p binding energy from the valence edge of GaN, less that of gaseous GaCl₃ from the vacuum, eV": {"HSE06": -11.11, "r²SCAN": -10.52, "PBEsol": -10.16}, "standard_deviation_of_their_initial_state_shifts_in_PBEsol_eV": 0.11, "slope_of_the_layer's_initial_state_shifts_along_z_in_PBEsol_eV_per_nm": -0.02, "part of the line that is screening by the other layers, in the continuum model, eV": 0.05}, {"line": "Si 2p", "layer": "amorphous SiO₂", "inner_atoms": 19, "of_which_a_hole_counts_in_the_mean": 3, "shift_eV": "the zero", "Si 2p binding energy from the valence edge of GaN, eV": {"HSE06": 100.65, "r²SCAN": 101.21, "PBEsol": 101.28}, "standard_deviation_of_their_initial_state_shifts_in_PBEsol_eV": 0.14, "slope_of_the_layer's_initial_state_shifts_along_z_in_PBEsol_eV_per_nm": 0.08, "part of the line that is screening by the other layers, in the continuum model, eV": -0.13}, {"line": "O 1s", "layer": "amorphous SiO₂", "inner_atoms": 36, "of_which_a_hole_counts_in_the_mean": 3, "shift_eV": "the zero", "O 1s binding energy from the valence edge of GaN, eV": {"HSE06": 529.62, "r²SCAN": 530.25, "PBEsol": 530.56}, "standard_deviation_of_their_initial_state_shifts_in_PBEsol_eV": 0.16, "slope_of_the_layer's_initial_state_shifts_along_z_in_PBEsol_eV_per_nm": 0.08, "part of the line that is screening by the other layers, in the continuum model, eV": -0.13}], "the_same_atoms_in_the_clean_stack": [{"atom": "Si204", "place": "1.9 Å into the amorphous SiO₂ from interface 1", "bonds_angstrom": {"O261": 1.603, "O241": 1.622, "O265": 1.631, "O243": 1.651}, "iao_charge": 1.78, "Si 2p shift, eV": {"HSE06": -1.05, "r²SCAN": -1.05, "PBEsol": -1.03}, "parts_of_PBEsol's_shift_eV": {"initial_state": -0.67, "final_state": -0.36}}, {"atom": "Ga147", "place": "0.6 Å into the GaN from interface 1", "bonds_angstrom": {"O241": 1.825, "N133": 1.964, "N134": 1.966, "N131": 1.987}, "iao_charge": 0.96, "Ga 2p shift, eV": {"HSE06": 0.09, "r²SCAN": 0.06, "PBEsol": 0.05}, "parts_of_PBEsol's_shift_eV": {"initial_state": -0.29, "final_state": 0.34}}, {"atom": "O245", "place": "3.3 Å into the amorphous SiO₂ from interface 1", "bonds_angstrom": {"Si191": 1.607, "Si181": 1.624}, "bond_angles_degrees": [143], "iao_charge": -0.92, "O 1s shift, eV": {"HSE06": -0.23, "r²SCAN": -0.24, "PBEsol": -0.25}, "parts_of_PBEsol's_shift_eV": {"initial_state": -0.05, "final_state": -0.2}}], "with_the_defect": [{"charge": "+2", "net_spin_moment_mu_B": 0, "Fermi levels at which our DFT code's HSE06 has it lowest of the charges that stayed at the defect, in eV over the valence edge of GaN where that layer comes nearest, in a gap of 3.21 eV": [0.0, 2.33], "place": "1.2 Å into the amorphous SiO₂ from interface 1", "new_bonds_angstrom": {"Si204–O245": 1.81}, "broken_bonds_angstrom": {"Ga136–O153": 3.5}, "atoms_with_a_hole": [{"atom": "Si204", "which": "2.9 Å from the defect's centre", "place": "2.5 Å into the amorphous SiO₂ from interface 1", "bonds_angstrom": {"O261": 1.569, "O243": 1.574, "O265": 1.621, "O245": 1.814}, "iao_charge": 1.81, "Si 2p shift, eV": {"HSE06": 1.04, "r²SCAN": 0.96, "PBEsol": 0.88}, "parts_of_PBEsol's_shift_eV": {"initial_state": 1.19, "final_state": -0.31}, "change_eV": {"HSE06": 2.09, "r²SCAN": 2.01, "PBEsol": 1.91}, "parts_of_PBEsol's_change_eV": {"initial_state": 1.86, "final_state": 0.05}, "size_check_eV": 0.08}, {"atom": "Ga147", "which": "2.3 Å from the defect's centre", "place": "1.0 Å into the GaN from interface 1", "bonds_angstrom": {"N134": 1.874, "N133": 1.875, "N131": 1.885}, "bond_angles_degrees": [116, 118, 119], "iao_charge": 0.98, "Ga 2p shift, eV": {"HSE06": 1.82, "r²SCAN": 1.71, "PBEsol": 1.59}, "parts_of_PBEsol's_shift_eV": {"initial_state": 1.61, "final_state": -0.02}, "change_eV": {"HSE06": 1.73, "r²SCAN": 1.65, "PBEsol": 1.54}, "parts_of_PBEsol's_change_eV": {"initial_state": 1.9, "final_state": -0.36}, "size_check_eV": 0.04}, {"atom": "O245", "which": "4.6 Å from the defect's centre", "place": "3.0 Å into the amorphous SiO₂ from interface 1", "bonds_angstrom": {"Si191": 1.716, "Si181": 1.772, "Si204": 1.814}, "bond_angles_degrees": [86, 128, 136], "iao_charge": -0.85, "O 1s shift, eV": {"HSE06": 2.63, "r²SCAN": 2.55, "PBEsol": 2.4}, "parts_of_PBEsol's_shift_eV": {"initial_state": 2.93, "final_state": -0.53}, "change_eV": {"HSE06": 2.86, "r²SCAN": 2.78, "PBEsol": 2.65}, "parts_of_PBEsol's_change_eV": {"initial_state": 2.98, "final_state": -0.33}, "size_check_eV": 0.1}], "near_atoms_angstrom": {"Ga147": [-0.12, -0.4, -2.25], "O261": [-1.1, 2.12, -0.24], "Si204": [-0.9, 2.46, 1.28], "N134": [0.34, 1.39, -2.58], "O265": [-1.57, 1.32, 2.21], "O254": [0.72, -0.49, 3.01], "O153": [2.28, 2.28, -0.11], "N131": [-1.92, -0.93, -2.5], "N133": [1.17, -1.72, -2.54], "Ga150": [2.11, 1.9, -1.87], "O260": [2.2, -2.08, 1.58], "Ga139": [-1.02, 2.65, -1.97], "O243": [0.5, 3.06, 1.68], "O229": [-2.57, -2.48, 0.11], "Si182": [1.13, -2.04, 2.78], "O247": [0.84, -3.63, -0.13], "Ga149": [3.01, -1.35, -2.01], "O245": [-2.26, 3.53, 1.82]}, "PBEsol's initial-state changes of the near atoms' lines, with no hole, eV": {"Ga147 2p": 1.9, "O261 1s": 1.69, "Si204 2p": 1.86, "N134 1s": 1.05, "O265 1s": 1.61, "O254 1s": 0.68, "O153 1s": -0.23, "N131 1s": 0.97, "N133 1s": 0.99, "Ga150 2p": 0.23, "O260 1s": 0.67, "Ga139 2p": 1.07, "O243 1s": 1.05, "O229 1s": 0.8, "Si182 2p": 0.63, "O247 1s": 0.64, "Ga149 2p": 0.65}}, {"charge": "0", "net_spin_moment_mu_B": 0, "Fermi levels at which our DFT code's HSE06 has it lowest of the charges that stayed at the defect, in eV over the valence edge of GaN where that layer comes nearest, in a gap of 3.21 eV": [2.33, 3.21], "place": "1.2 Å into the amorphous SiO₂ from interface 1", "new_bonds_angstrom": {"Ga147–Si204": 2.62}, "atoms_with_a_hole": [{"atom": "Si204", "which": "1.5 Å from the defect's centre", "place": "1.8 Å into the amorphous SiO₂ from interface 1", "bonds_angstrom": {"O261": 1.602, "O265": 1.642, "O243": 1.662, "Ga147": 2.615}, "iao_charge": 1.43, "Si 2p shift, eV": {"HSE06": -1.44, "r²SCAN": -1.46, "PBEsol": -1.35}, "parts_of_PBEsol's_shift_eV": {"initial_state": -0.19, "final_state": -1.16}, "change_eV": {"HSE06": -0.4, "r²SCAN": -0.41, "PBEsol": -0.32}, "parts_of_PBEsol's_change_eV": {"initial_state": 0.48, "final_state": -0.8}, "size_check_eV": 0.01}, {"atom": "Ga147", "which": "1.6 Å from the defect's centre", "place": "0.3 Å into the GaN from interface 1", "bonds_angstrom": {"N134": 2.02, "N133": 2.052, "N131": 2.057, "Si204": 2.615}, "iao_charge": 0.51, "Ga 2p shift, eV": {"HSE06": -0.07, "r²SCAN": -0.12, "PBEsol": -0.11}, "parts_of_PBEsol's_shift_eV": {"initial_state": -0.07, "final_state": -0.04}, "change_eV": {"HSE06": -0.16, "r²SCAN": -0.18, "PBEsol": -0.16}, "parts_of_PBEsol's_change_eV": {"initial_state": 0.22, "final_state": -0.38}, "size_check_eV": 0.0}, {"atom": "O245", "which": "4.8 Å from the defect's centre", "place": "3.2 Å into the amorphous SiO₂ from interface 1", "bonds_angstrom": {"Si191": 1.611, "Si181": 1.626}, "bond_angles_degrees": [143], "iao_charge": -0.92, "O 1s shift, eV": {"HSE06": -0.18, "r²SCAN": -0.18, "PBEsol": -0.2}, "parts_of_PBEsol's_shift_eV": {"initial_state": 0.04, "final_state": -0.24}, "change_eV": {"HSE06": 0.04, "r²SCAN": 0.05, "PBEsol": 0.05}, "parts_of_PBEsol's_change_eV": {"initial_state": 0.1, "final_state": -0.05}, "size_check_eV": 0.0}], "near_atoms_angstrom": {"Si204": [-0.35, 1.33, 0.54], "Ga147": [-0.14, -0.23, -1.55], "O243": [1.12, 2.03, 0.89], "O265": [-1.28, 1.15, 1.88], "O261": [-1.23, 2.38, -0.28], "N134": [0.35, 1.45, -2.55], "N133": [1.09, -1.62, -2.42], "O254": [0.77, -0.52, 2.99], "N131": [-1.9, -0.86, -2.4], "O260": [2.22, -2.2, 1.64], "Ga139": [-1.04, 2.71, -2.02], "Ga150": [2.15, 1.99, -2.03], "O229": [-2.61, -2.56, 0.13], "Si182": [1.12, -2.1, 2.79], "O247": [0.8, -3.67, -0.1], "Ga149": [2.94, -1.32, -2.01], "Si185": [1.98, 3.39, 0.53], "O245": [-2.39, 3.61, 2.02]}, "PBEsol's initial-state changes of the near atoms' lines, with no hole, eV": {"Si204 2p": 0.48, "Ga147 2p": 0.22, "O243 1s": 0.38, "O265 1s": 0.31, "O261 1s": 0.24, "N134 1s": -0.1, "N133 1s": 0.01, "O254 1s": 0.13, "N131 1s": -0.08, "O260 1s": 0.09, "Ga139 2p": 0.01, "Ga150 2p": -0.02, "O229 1s": 0.04, "Si182 2p": 0.05, "O247 1s": 0.03, "Ga149 2p": 0.02, "Si185 2p": 0.18}}], "agreement_of_the_functionals_on_the_changes": {"margin": 0.1, "all methods": {"on_each_atom's_sign": {"agree": 5, "disagree": 0, "too_close_to_tell": 1}, "on_each_pair's_order": {"agree": 15, "disagree": 0}}, "r²SCAN against HSE06": {"on_each_atom's_sign": {"agree": 5, "disagree": 0, "too_close_to_tell": 1}, "on_each_pair's_order": {"agree": 15, "disagree": 0}, "mean_difference": -0.0433, "mean_absolute_difference_as_percent_of_the_mean_size": 3.8, "mean_absolute_difference_in_changes_between_atoms_as_percent_of_their_mean_size": 2.9}, "PBEsol against HSE06": {"on_each_atom's_sign": {"agree": 5, "disagree": 0, "too_close_to_tell": 1}, "on_each_pair's_order": {"agree": 15, "disagree": 0}, "mean_difference": -0.0817, "mean_absolute_difference_as_percent_of_the_mean_size": 9.2, "mean_absolute_difference_in_changes_between_atoms_as_percent_of_their_mean_size": 9.0}}, "median minutes for one hole on 32 CPUs, with each functional starting from the last one's orbitals": {"PBEsol": 6.1, "r²SCAN": 6.2, "HSE06": 48.3}, "run_times": ["single points of the ground state in VASP, in PBEsol, then r²SCAN, then HSE06, 3 runs (265 to 266 atoms): 3,956 to 4,365 s each on 32 vCPUs (AMD EPYC, Intel Xeon).", "single points with a core hole in VASP, in PBEsol, then r²SCAN, then HSE06, 16 runs (265 to 266 atoms): 2,486 to 5,463 s each on 32 vCPUs (AMD EPYC, Intel Xeon)."]}